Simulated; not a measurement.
{"formula": "Na3ThF7", "space_group": "Cm", "property": "spin–orbit splittings at the band edges", "method": {"name": "r²SCAN with spin–orbit coupling", "program": "dft", "known_error": "In our tests on 11 semiconductors with no atom heavier than tellurium, r²SCAN's split-off energies were typically 5% under the measured ones (in Carrier and Wei, arXiv:cond-mat/0403409), while its gaps are usually too narrow, and its spin splittings have had only one test against measurement (Sakano et al., arXiv:1205.3005)."}, "notes": ["The bands, and so the gap, were made self-consistent with spin–orbit coupling, with no atom moved.", "Coordinates of k are in the reciprocal axes of the conventional cell.", "The remaining notes are on the crystal's structure and ground state.", "The gap of a halide in r²SCAN is typically 25 to 35% too narrow, by our tests.", "With spin–orbit coupling a gap in r²SCAN is usually too narrow, so it needn't be nearer the real one than the gap without."], "structure": {"cell": {"a": 7.803, "b": 8.113, "c": 6.615, "beta": 125.07}, "sites": [["Na", "2a", 0, 0, 0], ["Na", "4b", 0.0295, 0.2731, 0.59], ["Th", "2a", 0.4825, 0, 0.0534], ["F", "2a", 0.1254, 0, 0.7636], ["F", "2a", 0.3569, 0, 0.2942], ["F", "2a", 0.669, 0, 0.8839], ["F", "4b", 0.1836, 0.3083, 0.3421], ["F", "4b", 0.3986, 0.2427, 0.8402]], "relaxed_in": "r²SCAN", "starting_structure": "a calculated one from the Alexandria database"}, "values": {"r²SCAN_gap_without_the_coupling_eV": 6.69, "r²SCAN_gap_with_the_coupling_eV": 6.43, "valence_top_at": "near k = (1, 0.17, −0.5)", "conduction_bottom_at": "Γ", "valence_spin_splitting_meV": 110, "valence_spin_splitting_coefficient_α_eV_Å": 0.45, "conduction_spin_splitting_meV": 0, "conduction_spin_splitting_coefficient_α_eV_Å": "under 0.05"}, "ground_state": {"method": "r²SCAN", "program": "dft", "energy_above_hull_meV_per_atom": 59, "magnetic_order": "none"}, "notes_on_the_results": {"notes": ["Without the coupling, neither edge is a threefold level that lies clear of the other bands, so no split-off energy is given.", "Spins at the valence edge: the band's two branches lie 113 meV apart. The edge lies 0.129 Å⁻¹ from the zone-boundary point k = (1, 0, −0.5), where time reversal makes them meet, and 29 meV higher than the band there. Near that point they part by 2αk, with a linear coefficient α of 0.45 eV Å along [0 1 0] and next to nothing across it. The spins keep mostly to one axis, along [1 0 0]. Their component along it makes up 100% of their squared length, with each direction of k weighted by its splitting squared. Rashba's pattern makes up 50% of the spins' squared length, with the same weights.", "Spins at the conduction edge: the band's two branches lie within 1 meV of each other. Near Γ they have no splitting that is linear in k, or one with a coefficient under 0.05 eV Å. The fit gives about 0.012, which is too small to be resolved here.", "The remaining notes are on the crystal's structure and ground state.", "Another structure of this formula, one built by analogy with a form of Na₃CeF₇, in space group Cm too, with much the same sites, lies 6 meV per atom below the crystal."]}, "run_times": {"this_property": ["r²SCAN+SOC single point with band energies (11 atoms, 60 k-points, with a search for the band edges over many further k-points): 26 s on 16 vCPUs (Intel Xeon)."]}}